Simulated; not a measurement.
{"reaction": "CoHBr → Co + HBr", "what": "Reductive elimination of H–Br from bromohydridocobalt, in the gas", "about": "Each species is calculated as one uncharged molecule in vacuum, in its lowest form found, whatever its form in a real solid, liquid or vapour. Molecules are chosen to fill series, and some have never been made.", "series": ["Reductive elimination of H–Br from MHBr, in the gas", "Reductive elimination of H–X from CoHX, in the gas"], "method": {"program": "The DFT code, in Gaussian basis sets, with all electrons and scalar relativity (X2C).", "structures": "Shapes, conformers and spins were searched with the learned potential OrbMol-v2. The lowest few of each spin were then relaxed in PBE0-D3(BJ), which also gave the harmonic vibrations. That used x2c-TZVPPall on C and H, and the energies' basis on other atoms.", "energies": "Single points on those structures, each with a search for lower electronic states, in x2c-TZVPPall (quadruple zeta from K on) with added diffuse functions, and with no counterpoise correction. Open shells are unrestricted, and so is a singlet where that lowers it. Each species has the spin that is lowest in ωB97M-V, which is the main method. ωB97M(2) is a double hybrid. Its second-order term can fail badly for a partly filled d shell, above all in the first row.", "CCSD(T)": "On restricted Hartree–Fock orbitals, in x2c-TZVPPall, plus MP2's change on going to x2c-QZVPPall with added diffuse functions. Hf to Hg instead have cc-pwCVTZ-PP and cc-pwCVQZ-PP, with core potentials. The valence is correlated, with any shells just under it, and the rest is frozen. It isn't extrapolated to a complete basis. Where CCSD(T)'s reference wasn't Hartree–Fock's lowest determinant, both runs of MP2 kept that reference, by maximum overlap. ", "thermal_terms": "An ideal gas at 1 bar, of rigid rotors with PBE0-D3(BJ)'s unscaled harmonic vibrations. The entropy of modes under about 100 cm⁻¹ is damped by Grimme's formula. Only one conformer counts, so entropies and free energies of floppy molecules are rough. All the methods share these terms, and the spin–orbit shift.", "charges_and_bond_orders": "Intrinsic charges and spin populations come from the DFT code's own form of intrinsic atomic orbitals, and bond orders are Wiberg–Mayer indices in similar orbitals.", "spin_orbit_coupling": "Only degenerate radicals' first-order lowering is counted, from their PBE0 orbitals, or for a free atom from the DFT code's built-in PBE atom."}, "check_against_measurements": "This reaction counts as unchecked, as the check had too few cases like it. On 16 measured enthalpies of reductive elimination (of H2, CH4, SiH4 or a halogen, mostly from groups 13 and 14), ωB97M-V is off by a mean of 11 kJ/mol (3.7%), and passes the marks that were set beforehand.", "check_of_the_search": "Of 139 random reactions that were searched again, with 2.5 times the effort and other random starts, 0 of 263 species and 2 of 32 saddles came out over 4 kJ/mol lower. The largest fall in a barrier was 41 kJ/mol (13%). The reaction enthalpies moved by a mean of 0.1 kJ/mol (0.04%). That leaves out 1 whose repeat hadn't ended.", "doubts": ["Some of these results are doubtful; see the notes after them."], "products_less_reactants": {"enthalpy_at_298_K_kJ_per_mol": {"ωB97M-V": 193.1, "PBE0-D3(BJ)": 210.4, "r²SCAN-D4": 228.5, "ωB97M(2)": 201.9, "CCSD(T)": 195.4}, "agreement": "The 5 values agree on its sign. They span 35 kJ/mol, or 18% of ωB97M-V's.", "its_parts_kJ_per_mol": {"ωB97M-V electronic energy": 190.7, "spin–orbit shift": 0.3, "PBE0-D3(BJ) zero-point energy": -0.1, "heating to 298 K": 2.1}, "PBE0-D3(BJ)_entropy_at_298_K_J_per_mol_K": 106, "ωB97M-V_Gibbs_energy_at_1_bar_kJ_per_mol": {"298 K": 161, "500 K": 140, "700 K": 120}, "D3(BJ)_dispersion's_part_of_PBE0's_value_kJ_per_mol": 3.2}, "barrier": {"path": "One step, in the reactant's spin, in which a hydrogen moves from the centre to the ligand, which leaves. No other mechanism was searched, and one may be faster.", "search": "It's the lowest found in 16 tries with the learned potential OrbMol-v2, refined in PBE0-D3(BJ). It was followed downhill to both sides in PBE0-D3(BJ) too. ", "check_against_measurements": "This reaction counts as unchecked, as the check had too few cases like it. A check on 9 measured activation energies (of β-hydride elimination from alkyls of B, Al and Ga, and of the decay of SiH4, Si2H6 and GeH4) missed its marks, as only 5 gave a saddle in PBE0. With ωB97M-V added for such saddles, 9 of the same cases give one, and ωB97M-V is off by a mean of 10 kJ/mol (6.3%), and most on Si2H6, whose saddle lies under its products. Its changes between like molecules are 83% off, and too few are clear for a verdict.", "from_the_separate_reactants_to_the_saddle_without_tunnelling": {"enthalpy_at_298_K_kJ_per_mol": {"ωB97M-V": 231.4, "PBE0-D3(BJ)": 200.6, "r²SCAN-D4": 188.7, "ωB97M(2)": 232.2, "CCSD(T)": 229.5}, "agreement": "The 5 values agree on its sign. They span 44 kJ/mol, or 19% of ωB97M-V's.", "its_parts_kJ_per_mol": {"ωB97M-V electronic energy": 227.4, "spin–orbit shift": 9.9, "PBE0-D3(BJ) zero-point energy": -3.6, "heating to 298 K": -2.3}, "PBE0-D3(BJ)_entropy_at_298_K_J_per_mol_K": 2, "ωB97M-V_Gibbs_energy_at_1_bar_kJ_per_mol": {"298 K": 231, "500 K": 231, "700 K": 233}, "D3(BJ)_dispersion's_part_of_PBE0's_value_kJ_per_mol": -2.1}, "saddle_in_PBE0-D3(BJ)": {"imaginary_wavenumber_cm⁻¹": 71, "breaking": [{"bond": "Co–H", "length_Å": 1.788, "order": 0.28}, {"bond": "Co–Br", "length_Å": 3.233, "order": 0.22}], "forming": [{"bond": "Br–H", "length_Å": 1.537, "order": 0.72}], "moving_hydrogen's_intrinsic_charge_e": 0.03, "centre's_intrinsic_charge_e": 0.24, "atoms_Å": "Co 0.000 0.000 0.000; H -0.219 1.768 -0.155; Br 0.204 3.226 0.084"}}, "rates": {"method": "Transition-state theory for this one path, with no tunnelling or recrossing. It's capped where the step or its reverse would outrun the collisions of hard spheres 5 Å across. It's the forward rate alone, in the high-pressure limit, so a small molecule at a reactor's pressure can be far slower, and a surface far faster. The rates aren't checked against measurements, and an error of 10 kJ/mol changes one 8-fold at 300 °C. The methods share their entropies, whose error can be tenfold too, and isn't in the spread.", "200 °C": {"log10_of_the_rate_per_s": {"ωB97M-V": -12.5, "PBE0-D3(BJ)": -9.1, "r²SCAN-D4": -9.9, "ωB97M(2)": -12.6, "CCSD(T)": -12.3}, "spread_across_methods_in_powers_of_ten": 3.5, "in_ωB97M-V": {"set_by": "the saddle", "ΔH_kJ_per_mol": 228, "log10_of_the_prefactor_of_exp(−ΔH/RT)_per_s": 12.7}}, "300 °C": {"log10_of_the_rate_per_s": {"ωB97M-V": -8.0, "PBE0-D3(BJ)": -5.2, "r²SCAN-D4": -5.5, "ωB97M(2)": -8.1, "CCSD(T)": -7.9}, "spread_across_methods_in_powers_of_ten": 2.9, "in_ωB97M-V": {"set_by": "the saddle", "ΔH_kJ_per_mol": 227, "log10_of_the_prefactor_of_exp(−ΔH/RT)_per_s": 12.6}}, "400 °C": {"log10_of_the_rate_per_s": {"ωB97M-V": -4.9, "PBE0-D3(BJ)": -2.5, "r²SCAN-D4": -2.5, "ωB97M(2)": -5.0, "CCSD(T)": -4.8}, "spread_across_methods_in_powers_of_ten": 2.5, "in_ωB97M-V": {"set_by": "the saddle", "ΔH_kJ_per_mol": 225, "log10_of_the_prefactor_of_exp(−ΔH/RT)_per_s": 12.5}}}, "species": [{"species": "CoHBr", "name": "bromohydridocobalt", "formula": "HBrCo", "spin": "quartet", "⟨S²⟩_in_ωB97M-V": 3.758, "spins_tried": ["doublet", "quartet"], "starts_relaxed": {"by the learned potential": 14, "by DFT, until clearly higher": 6}, "in_PBE0-D3(BJ)": {"bonds_to_the_centre": [{"ligand": "H", "count": 1, "distances_Å": {"Co–H": 1.56}, "bond_order": 0.66, "relaxed_force_constant_N_per_m": 206, "ligand's_intrinsic_charge_e": -0.44}, {"ligand": "Br", "count": 1, "distances_Å": {"Co–Br": 2.28}, "bond_order": 0.51, "relaxed_force_constant_N_per_m": 194, "ligand's_intrinsic_charge_e": -0.67}], "angles_degrees": {"Br–Co–H": [180]}, "centre's_charge_e": {"intrinsic": 1.11, "Bader": 1.0}, "centre's_intrinsic_spin_population": 2.96, "dipole_moment_D": 1.57, "highest_filled_level_eV": -8.12, "orbital_gap_eV": 4.18, "zero_point_energy_kJ_per_mol": 15.9, "entropy_at_298_K_J_per_mol_K": 272, "strongest_harmonic_infrared_bands_[cm⁻¹,km/mol]": [[238, 271], [310, 31], [1880, 330]], "atoms_Å": "Co 0.000 0.000 0.000; H -0.987 -1.081 -0.539; Br 1.444 1.581 0.782"}}, {"species": "Co", "name": "cobalt atom", "formula": "Co", "spin": "quartet", "⟨S²⟩_in_ωB97M-V": 3.755, "spins_tried": ["doublet", "quartet"], "electronic_energies_of_other_low_spins_over_this_one_kJ_per_mol": {"broken-symmetry doublet (a mixture of spins, with ⟨S²⟩ = 1.76 in ωB97M-V)": {"ωB97M-V": 61.5, "PBE0-D3(BJ)": 53.2, "r²SCAN-D4": 45.7, "ωB97M(2)": 50.2}}, "in_PBE0-D3(BJ)": {"centre's_intrinsic_spin_population": 3.0, "dipole_moment_D": 0.0, "highest_filled_level_eV": -5.8, "orbital_gap_eV": 3.13, "zero_point_energy_kJ_per_mol": 0.0, "entropy_at_298_K_J_per_mol_K": 180, "atoms_Å": "Co 0.000 0.000 0.000"}}, {"species": "HBr", "name": "hydrogen bromide", "formula": "HBr", "smiles": "Br", "spin": "singlet"}], "notes_on_the_results": {"doubts": ["The DFT code warned of the saddle in CCSD(T) (reference not lowest), so that method's value is less sure."]}, "run_times": ["search over shapes, conformers and spins, with the learned potential OrbMol-v2, 2 runs (2 to 3 atoms): 10 to 12 s each on 4 vCPUs (AMD EPYC).", "PBE0-D3(BJ) relaxations and vibrations, in the DFT code, 3 runs (1 to 3 atoms): 6 to 683 s each on 4 vCPUs (AMD EPYC).", "single points in four functionals, with PBE0's charges and bond orders, in the DFT code, 5 runs (1 to 3 atoms): 10 to 151 s each on 4 vCPUs (AMD EPYC).", "CCSD(T) in a triple-zeta basis, and MP2 in a quadruple-zeta one, in the DFT code, 5 runs (1 to 3 atoms): 3 to 284 s each on 4 vCPUs (AMD EPYC).", "search for the saddle point, with the learned potential OrbMol-v2 (3 atoms): 36 s on 4 vCPUs (AMD EPYC).", "PBE0-D3(BJ) saddle search and vibrations, in the DFT code (3 atoms): 496 s on 4 vCPUs (AMD EPYC)."]}